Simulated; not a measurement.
{"formula": "MnFe2Ru", "space_group": "I4/mmm", "property": "Bader charges", "method": {"name": "r²SCAN, with Bader's analysis of the density", "program": "our DFT code", "known_error": "In our tests on over 100 crystals, our DFT code's and VASP's mean charges of an element differed by 0.01 e in the median, and by about 0.3 e at most, in perchlorates, where our DFT code's match a calculation with all the electrons."}, "notes": ["A Bader charge is not an oxidation state: in a salt it's usually smaller, and in an alloy it also counts how the atoms share the space.", "Our own script averages the atoms' charges, and gives any maximum of the density on a bond between two like atoms of a non-metal or metalloid to those atoms.", "Electrons between the atoms, as in an electride, count as an atom's unless the density has a maximum there.", "The remaining notes are on the crystal's structure and ground state.", "r²SCAN puts the magnetic metals Cr, Fe and Co too low in energy beside many of their compounds, so one that has been made can seem unstable, most of all where that element is among its competing phases.", "r²SCAN can give a metal moments that are too large, or that the real one lacks, and can choose the wrong order."], "values": {"mean_charges_e": {"Mn": 0.51, "Fe": 0.17, "Ru": -0.85}, "mean_basin_volumes_Å3": {"Mn": 10.9, "Fe": 11.6, "Ru": 17.0}}, "structure": {"cell": {"a": 3.683, "c": 7.547}, "sites": [["Mn", "2a", 0, 0, 0], ["Fe", "4d", 0, 0.5, 0.25], ["Ru", "2b", 0, 0, 0.5]], "relaxed_in": "r²SCAN", "starting_structure": "a calculated one from the Alexandria database"}, "ground_state": {"method": "r²SCAN", "program": "our DFT code", "energy_above_hull_meV_per_atom": 107, "magnetic_order": "ferrimagnetic"}, "run_times": {"this_property": ["Our DFT code, r²SCAN single point with Bader charges (4 atoms, 3,888 k-points, spin-polarised): 63 s on 4 vCPUs (AMD EPYC)."]}}